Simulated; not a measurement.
{"formula": "Fe2MoO4", "space_group": "C2/m", "property": "infrared spectrum", "method": {"name": "r²SCAN+U (U = 2.5 eV on Fe and 2.7 eV on Mo), from the harmonic vibrations at Γ and the Born charges, with those charges from Berry phases, and with the electronic permittivity in HSE06", "program": "dft", "known_error": "In our tests of r²SCAN on 200 measured infrared and Raman lines of 41 crystals, half of the frequencies were within 1.6% and nine in ten within 7%, soft ones worst, but no intensity was compared with a measurement; none of those tests was on a magnet."}, "notes": ["In our tests HSE06's electronic permittivity was 5% below the measured one in MnO, and 7 to 25% below PBEsol+U's in four oxides.", "By symmetry, the optical modes are 9Ag + 6Bg, seen in Raman spectra alone; and 10Au + 14Bu, seen in infrared spectra alone.", "Only a few kinds of bond are examined in naming a mode's motion, so it may also stretch others.", "The lines are at their harmonic, transverse frequencies. Stability away from Γ wasn't calculated. Intensities are areas, averaged over directions and for a mole of the formula as it's written. A relative one has the largest as 100, and is null where symmetry forbids the line. Brackets give the direction of the field that is absorbed. Only the main shares of the kinetic energy are given.", "The remaining notes are on the crystal's structure and ground state.", "The gap in r²SCAN+U may be too narrow, but a U on Mo or W can also open a gap in a crystal that is really a metal.", "r²SCAN+U can choose the wrong magnetic order, or give one to a crystal that really has none.", "With a U, an order of the d orbitals can distort a crystal far more than it really does."], "caution": "The crystal's structure or ground state is in some doubt; see the notes after the results.", "values": {"infrared_active_lines": 24, "strongest_line_cm-1": 564, "its_intensity_km_per_mol": 1116, "total_intensity_km_per_mol": 4999, "highest_polar_longitudinal_frequency_cm-1": 676, "lines": [{"frequency_cm-1": 143, "symmetry": "Bu (⊥ b)", "relative_intensity": 0, "raman_active": false, "kinetic_energy": "Mo 55%, Fe 31%"}, {"frequency_cm-1": 144, "symmetry": "Au (∥ b)", "relative_intensity": 0, "raman_active": false, "kinetic_energy": "Fe 72%, Mo 19%"}, {"frequency_cm-1": 148, "symmetry": "Au (∥ b)", "relative_intensity": 0, "raman_active": false, "kinetic_energy": "Fe 55%, Mo 33%"}, {"frequency_cm-1": 151, "symmetry": "Bu (⊥ b)", "relative_intensity": 0, "raman_active": false, "kinetic_energy": "Mo 58%, Fe 28%"}, {"frequency_cm-1": 156, "symmetry": "Bu (⊥ b)", "relative_intensity": 1, "raman_active": false, "kinetic_energy": "Mo 54%, Fe 30%, O 16%"}, {"frequency_cm-1": 167, "symmetry": "Au (∥ b)", "relative_intensity": 0, "raman_active": false, "kinetic_energy": "Fe 86%"}, {"frequency_cm-1": 194, "symmetry": "Ag", "relative_intensity": null, "raman_active": true, "kinetic_energy": "Fe 72%, O 28%"}, {"frequency_cm-1": 200, "symmetry": "Ag", "relative_intensity": null, "raman_active": true, "kinetic_energy": "Fe 66%, O 34%"}, {"frequency_cm-1": 204, "symmetry": "Bg", "relative_intensity": null, "raman_active": true, "kinetic_energy": "Fe 60%, O 40%"}, {"frequency_cm-1": 211, "symmetry": "Bu (⊥ b)", "relative_intensity": 1, "raman_active": false, "kinetic_energy": "Fe 66%, Mo 31%"}, {"frequency_cm-1": 212, "symmetry": "Au (∥ b)", "relative_intensity": 0, "raman_active": false, "kinetic_energy": "Mo 52%, Fe 43%"}, {"frequency_cm-1": 252, "symmetry": "Bg", "relative_intensity": null, "raman_active": true, "kinetic_energy": "O 100%", "motion": "stretches Fe–O"}, {"frequency_cm-1": 263, "symmetry": "Bu (⊥ b)", "relative_intensity": 3, "raman_active": false, "kinetic_energy": "Fe 70%, Mo 23%"}, {"frequency_cm-1": 288, "symmetry": "Bg", "relative_intensity": null, "raman_active": true, "kinetic_energy": "O 72%, Fe 28%"}, {"frequency_cm-1": 300, "symmetry": "Au (∥ b)", "relative_intensity": 7, "raman_active": false, "kinetic_energy": "Fe 63%, Mo 19%, O 18%"}, {"frequency_cm-1": 304, "symmetry": "Bu (⊥ b)", "relative_intensity": 5, "raman_active": false, "kinetic_energy": "Fe 75%, O 17%"}, {"frequency_cm-1": 317, "symmetry": "Bu (⊥ b)", "relative_intensity": 0, "raman_active": false, "kinetic_energy": "Fe 73%, Mo 21%"}, {"frequency_cm-1": 325, "symmetry": "Au (∥ b)", "relative_intensity": 31, "raman_active": false, "kinetic_energy": "O 82%, Fe 16%", "motion": "stretches Fe–O"}, {"frequency_cm-1": 339, "symmetry": "Ag", "relative_intensity": null, "raman_active": true, "kinetic_energy": "O 79%, Fe 21%"}, {"frequency_cm-1": 373, "symmetry": "Ag", "relative_intensity": null, "raman_active": true, "kinetic_energy": "O 90%"}, {"frequency_cm-1": 382, "symmetry": "Bu (⊥ b)", "relative_intensity": 46, "raman_active": false, "kinetic_energy": "O 71%, Mo 21%"}, {"frequency_cm-1": 389, "symmetry": "Au (∥ b)", "relative_intensity": 0, "raman_active": false, "kinetic_energy": "O 78%", "motion": "stretches Fe–O"}, {"frequency_cm-1": 392, "symmetry": "Au (∥ b)", "relative_intensity": 13, "raman_active": false, "kinetic_energy": "O 79%"}, {"frequency_cm-1": 399, "symmetry": "Bu (⊥ b)", "relative_intensity": 8, "raman_active": false, "kinetic_energy": "O 72%, Mo 19%"}, {"frequency_cm-1": 425, "symmetry": "Bu (⊥ b)", "relative_intensity": 67, "raman_active": false, "kinetic_energy": "O 77%, Mo 21%"}, {"frequency_cm-1": 426, "symmetry": "Bg", "relative_intensity": null, "raman_active": true, "kinetic_energy": "O 100%"}, {"frequency_cm-1": 427, "symmetry": "Au (∥ b)", "relative_intensity": 0, "raman_active": false, "kinetic_energy": "O 96%"}, {"frequency_cm-1": 437, "symmetry": "Bg", "relative_intensity": null, "raman_active": true, "kinetic_energy": "O 98%", "motion": "stretches Fe–O"}, {"frequency_cm-1": 438, "symmetry": "Bu (⊥ b)", "relative_intensity": 16, "raman_active": false, "kinetic_energy": "O 90%"}, {"frequency_cm-1": 463, "symmetry": "Ag", "relative_intensity": null, "raman_active": true, "kinetic_energy": "O 96%"}, {"frequency_cm-1": 495, "symmetry": "Ag", "relative_intensity": null, "raman_active": true, "kinetic_energy": "O 93%"}, {"frequency_cm-1": 550, "symmetry": "Bu (⊥ b)", "relative_intensity": 60, "raman_active": false, "kinetic_energy": "O 86%", "motion": "stretches Fe–O"}, {"frequency_cm-1": 562, "symmetry": "Ag", "relative_intensity": null, "raman_active": true, "kinetic_energy": "O 92%", "motion": "stretches Fe–O"}, {"frequency_cm-1": 564, "symmetry": "Au (∥ b)", "relative_intensity": 100, "raman_active": false, "kinetic_energy": "O 86%", "motion": "stretches Fe–O"}, {"frequency_cm-1": 569, "symmetry": "Bu (⊥ b)", "relative_intensity": 80, "raman_active": false, "kinetic_energy": "O 85%", "motion": "stretches Fe–O"}, {"frequency_cm-1": 578, "symmetry": "Bg", "relative_intensity": null, "raman_active": true, "kinetic_energy": "O 90%", "motion": "stretches Fe–O"}, {"frequency_cm-1": 611, "symmetry": "Ag", "relative_intensity": null, "raman_active": true, "kinetic_energy": "O 89%", "motion": "stretches Fe–O"}, {"frequency_cm-1": 644, "symmetry": "Bu (⊥ b)", "relative_intensity": 7, "raman_active": false, "kinetic_energy": "O 96%", "motion": "stretches Fe–O"}, {"frequency_cm-1": 673, "symmetry": "Ag", "relative_intensity": null, "raman_active": true, "kinetic_energy": "O 100%", "motion": "stretches Fe–O"}]}, "structure": {"cell": {"a": 10.593, "b": 6.087, "c": 6.045, "beta": 124.78}, "sites": [["Fe", "4e", 0.25, 0.25, 0], ["Fe", "4i", 0.3687, 0, 0.6228], ["Mo", "2a", 0, 0, 0], ["Mo", "2c", 0, 0, 0.5], ["O", "4i", 0.2423, 0, 0.246], ["O", "4i", 0.2463, 0, 0.7636], ["O", "8j", 0.0004, 0.2471, 0.7531]], "relaxed_in": "r²SCAN+U (U = 2.5 eV on Fe and 2.7 eV on Mo)", "starting_structure": "a calculated one from the Materials Project"}, "ground_state": {"method": "r²SCAN+U", "program": "dft", "energy_above_hull_meV_per_atom": 0, "magnetic_order": "ferrimagnetic", "kind_of_order_is_decided_in_this_method": false}, "notes_on_the_results": {"notes": ["The Born charges, as means over directions and each element's atoms, are 2.79 for Fe, 3.15 for Mo and −2.18 for O. A line's dipole needn't follow from the mean Born charges, since their principal values run from 2.00 to 3.49 for Fe, from 2.59 to 3.78 for Mo and from −3.19 to −1.44 for O.", "The remaining notes are on the crystal's structure and ground state.", "The crystal's relaxation began in space group Imma with 14 atoms in the primitive cell, and didn't keep that symmetry.", "The magnetic order is undecided, since the runs disagree on how the lowest states rank.", "A U works against bonds between atoms of Mo or W, and favours moments in their place. In this crystal, atoms of Mo or W have moments, and their polyhedra share edges or faces. Not all such neighbours really bond. But if these do, their moments, their couplings and the gap may be false, and a form with shorter bonds may be more stable. An oxide may also seem much more stable than it is: of 36 with such moments, the U lowered the energy above the hull in 28, and by over 100 meV per atom in 11."]}, "run_times": {"this_property": ["r²SCAN+U finite-difference Γ-point phonons with their ground state (14 atoms, 105 k-points, spin-polarised): 7.3 min on 16 vCPUs (Intel Xeon).", "r²SCAN+U single point with Berry-phase polarisation, 9 runs (14 atoms, 5×5×5 k-mesh, spin-polarised): 43 to 86 s each on 4 vCPUs (Intel Xeon), summing to 9.2 min.", "r²SCAN+U single point with Berry-phase polarisation, 17 runs (14 atoms, 5×5×5 k-mesh, spin-polarised): 18 to 52 s each on 16 vCPUs, summing to 9.1 min.", "HSE06 single point (14 atoms, 3×3×3 k-mesh, spin-polarised): 1.8 min on 16 vCPUs (Intel Xeon).", "HSE06 DFPT permittivity and Born charges with their ground state (14 atoms, 3×3×3 k-mesh, further k-points of its own for the field's response, spin-polarised): 9.2 min on 16 vCPUs (Intel Xeon).", "Together these used 7.9 vCPU-hours."]}}